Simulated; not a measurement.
{"material": "Yb₃Si₅ on 4H-SiC(000-1)", "family": "contacts to silicon carbide", "design": {"semiconductor": "4H-SiC", "face": "(000-1)", "contact": "Yb3Si5"}, "name": "Yb₃Si₅ on 4H-SiC(000-1)", "semiconductor": "4H-SiC", "semiconductor_face": "(000-1)", "contact": "Yb3Si5", "contact_structure": "AlB₂ type with ordered vacancies", "contact_space_group": "P-62m", "spin": "none, so any magnetic order is left out", "terminating_element": null, "segregated_element": null, "method": "Periodic cells of alternating semiconductor and contact, each with two interfaces and its own orientation of the contact, which takes the strain. The learned potential PET-MAD chose each cell's endings and arrangement. Our DFT code then relaxed all but the semiconductor's middle in r²SCAN (PAW, 480 eV). A barrier joins r²SCAN's Fermi level to the bulk's HSE06 band edges through the electrostatic potential in that middle, with spin–orbit coupling in the valence edge. It is the named face's, and the interface energy is the mean of that face's and the opposite one's. The interface energy is against the bulk semiconductor and the strained contact, whose strain energy is r²SCAN's, at the chemical potentials given, which are in the middle of any range that is left free, and against the pure element for any added atoms. What any stress in that crystal adds to their difference is taken out. The comparison with measurements doesn't test that strain energy. The interface energy with no reservoir has each cell at the potentials that favour it least, of those that the two crystals allow. A relaxation has settled once its forces are under 0.12 eV/Å and the next step promises under 0.03 eV, or once they are under 0.35 eV/Å and two steps have gained under 0.03 eV.", "check_against_measurements": {"summary": "This method failed its comparison with measurements on such contacts. Against 8 published barriers of cleanly laid or reacted contacts on bare 6H-SiC, it was 0.39 eV off (root mean square), and 0.18 eV too high on average. Seven more, on oxygen-covered 3C-SiC, were 0.71 eV too low. Over all 15, the difference between two contacts was 0.51 eV off, which is worse than the 0.41 eV of predicting none, and had the right sign in only 12 of 23 pairs that differ by 0.2 eV or more. Most compounds, and interface energies, are unchecked. The calculated gaps are 0.11 to 0.14 eV under the measured ones in Hara's thesis (Kyoto University). So these values are this method's, and aren't known to be a real contact's.", "properties": {}}, "notes": ["on this polar face the barrier is rough, as the potential's slope in the semiconductor's middle is followed in a straight line to the face", "every interface is clean and at 0 K; the search lets the outer 3 to 4 Å of each crystal mix, which for a reactive metal can take up most or all of the contact, as that may be only 11 Å thick", "the search is short and can miss the lowest arrangement, and the barriers have no image lowering or band bending", "the k-mesh is shifted to leave out the zone's centre, so states at a band's very edge aren't sampled; a negative barrier means that the Fermi level lies in the band, and its size is rough", "VASP supplied the band edges' small steps from the k-mesh to the true extrema, and the spin–orbit shift", "the search could add or remove outer atoms, so the element that meets the contact needn't be the one that usually ends this face"], "electron_barrier_eV": 1.95, "hole_barrier_eV": 1.19, "hse06_band_gap_eV": 3.14, "interface_energy_J_per_m2": 1.71, "interface_energy_with_no_reservoir_J_per_m2": 1.82, "values_are": "means over the cells", "cells_without_a_result": 0, "barrier_standard_error_eV": 0.19, "barrier_standard_error_is": "from the 0.27 eV by which such a contact's cells usually scatter", "chemical_potentials_against_the_elements_eV": {"Si": -0.36, "C": -0.36, "Yb": -0.99}, "cells": [{"contact_face": "(10-10)", "contact_strains_percent": [5.8, -1.2], "area_angstrom2": 57.4, "formula": "C63Si93Yb16", "electron_barrier_eV": 1.82, "hole_barrier_eV": 1.32, "interface_energy_J_per_m2": 1.81, "rough_electron_barrier_at_the_opposite_face_eV": 1.69, "k_mesh": [4, 4, 1], "largest_force_eV_per_angstrom": 0.064, "relaxation_settled": true, "thickest_mixed_layer_angstrom": 0.0, "contact_atoms": 44, "contact_atoms_over_3.6_angstrom_from_the_semiconductors": 30, "structure_from_the_learned_potential": {"lattice_angstrom": [[6.152, 5.327, 0.0], [-7.689, 2.664, 0.0], [-3.35, -0.802, 40.257]], "species": ["Si", "Yb", "Yb", "Si", "Si", "Si", "Yb", "Yb", "Si", "Si", "Si", "Si", "Si", "Si", "Si", "Si", "Si", "Si", "Si", "Si", "C", "C", "C", "C", "C", "C", "C", "Si", "Si", "Si", "Si", "Si", "Si", "Si", "C", "C", "C", "C", "C", "C", "C", "Si", "Si", "Si", "Si", "Si", "Si", "Si", "C", "C", "C", "C", "C", "C", "C", "Si", "Si", "Si", "Si", "Si", "Si", "Si", "C", "C", "C", "C", "C", "C", "C", "Si", "Si", "Si", "Si", "Si", "Si", "Si", "C", "C", "C", "C", "C", "C", "C", "Si", "Si", "Si", "Si", "Si", "Si", "Si", "C", "C", "C", "C", "C", "C", "C", "Si", "Si", "Si", "Si", "Si", "Si", "Si", "C", "C", "C", "C", "C", "C", "C", "Si", "Si", "Si", "Si", "Si", "Si", "Si", "C", "C", "C", "C", "C", "C", "C", "Si", "Si", "Si", "Si", "Si", "Si", "Si", "C", "C", "C", "C", "C", "C", "C", "Si", "Si", "Si", "Si", "Si", "Yb", "Yb", "Si", "Si", "Si", "Si", "Yb", "Yb", "Si", "Si", "Yb", "Yb", "Si", "Si", "Yb", "Yb", "Si", "Si", "Si", "Si", "Yb", "Yb", "Si", "Si", "Si", "Si", "Yb", "Yb"], "cartesian_positions_angstrom": [[3.831, 4.886, -17.272], [-1.462, 8.006, -15.468], [2.212, 6.54, -15.286], [-4.966, 4.16, -15.312], [-0.396, 5.088, -15.097], [-1.328, 2.889, -15.027], [-2.922, 5.159, -13.47], [1.088, 3.033, -13.291], [-4.736, 2.778, -12.773], [-2.265, 2.222, -12.815], [-0.032, 6.129, -12.851], [3.58, 5.189, -12.782], [6.063, 5.337, -12.611], [-0.007, 5.371, -10.455], [-1.59, 2.645, -10.418], [3.116, 5.306, -10.419], [-4.629, 2.685, -10.379], [-3.063, 5.327, -10.416], [1.571, 2.653, -10.385], [0.004, 0.021, -10.318], [-0.025, 3.566, -9.871], [1.554, 6.208, -9.817], [-3.084, 3.55, -9.754], [-1.528, 6.216, -9.748], [3.091, 3.552, -9.743], [-1.543, 0.901, -9.732], [-6.146, 3.562, -9.714], [-0.01, 3.559, -7.914], [1.538, 6.214, -7.894], [-3.079, 3.551, -7.865], [-1.532, 6.213, -7.865], [3.084, 3.554, -7.866], [-1.543, 0.897, -7.854], [-6.145, 3.559, -7.845], [1.53, 4.438, -7.276], [-1.538, 4.437, -7.257], [-0.001, 1.793, -7.257], [-3.085, 1.775, -7.247], [0.008, 7.102, -7.25], [4.62, 4.444, -7.246], [-4.609, 4.446, -7.24], [-0.001, 1.786, -5.354], [1.534, 4.441, -5.363], [-4.611, 4.443, -5.348], [4.616, 4.442, -5.351], [-3.081, 1.776, -5.35], [-1.536, 4.439, -5.354], [0.003, 7.103, -5.352], [-6.153, 3.555, -4.725], [3.075, 3.556, -4.724], [-3.075, 3.552, -4.721], [-1.537, 6.216, -4.723], [-1.538, 0.892, -4.724], [0.001, 3.556, -4.722], [1.536, 6.214, -4.722], [-6.152, 3.552, -2.832], [3.076, 3.552, -2.832], [-3.076, 3.552, -2.832], [-1.538, 6.215, -2.832], [-1.538, 0.888, -2.832], [0.0, 3.552, -2.832], [1.538, 6.215, -2.832], [-4.614, 2.664, -2.209], [-3.076, 5.327, -2.209], [-1.538, 2.664, -2.209], [0.0, 5.327, -2.209], [0.0, 0.0, -2.209], [1.538, 2.664, -2.209], [3.076, 5.327, -2.209], [-4.614, 2.664, -0.315], [-3.076, 5.327, -0.315], [-1.538, 2.664, -0.315], [0.0, 5.327, -0.315], [0.0, 0.0, -0.315], [1.538, 2.664, -0.315], [3.076, 5.327, -0.315], [-6.152, 3.552, 0.315], [3.076, 3.552, 0.315], [-3.076, 3.552, 0.315], [-1.538, 6.215, 0.315], [-1.538, 0.888, 0.315], [0.0, 3.552, 0.315], [1.538, 6.215, 0.315], [-6.152, 3.552, 2.203], [3.076, 3.552, 2.203], [-3.076, 3.552, 2.203], [-1.538, 6.215, 2.203], [-1.538, 0.888, 2.203], [0.0, 3.552, 2.203], [1.538, 6.215, 2.203], [0.0, 1.776, 2.826], [1.538, 4.44, 2.826], [-4.614, 4.44, 2.826], [4.614, 4.44, 2.826], [-3.076, 1.776, 2.826], [-1.538, 4.44, 2.826], [0.0, 7.103, 2.826], [-0.001, 1.778, 4.724], [1.538, 4.436, 4.724], [-4.613, 4.441, 4.724], [4.617, 4.437, 4.73], [-3.077, 1.774, 4.723], [-1.538, 4.441, 4.725], [-0.001, 7.102, 4.723], [-6.153, 3.552, 5.347], [3.075, 3.553, 5.354], [-3.074, 3.548, 5.35], [-1.53, 6.211, 5.363], [-1.539, 0.891, 5.355], [-0.004, 3.553, 5.359], [1.535, 6.21, 5.35], [-6.164, 3.55, 7.236], [1.54, 6.204, 7.24], [-3.076, 3.555, 7.241], [-1.537, 0.891, 7.247], [0.0, 3.551, 7.254], [3.077, 3.552, 7.253], [-1.531, 6.203, 7.268], [-4.618, 2.652, 7.839], [-3.076, 5.32, 7.847], [-0.008, -0.002, 7.856], [1.526, 2.661, 7.851], [3.077, 5.341, 7.864], [-1.54, 2.666, 7.893], [0.024, 5.312, 7.916], [-4.618, 2.66, 9.714], [1.563, 2.68, 9.752], [-1.538, 7.94, 9.763], [3.076, 5.296, 9.772], [-3.078, 5.369, 9.768], [-1.555, 2.667, 9.797], [-0.013, 5.329, 9.857], [-6.157, 3.543, 10.294], [3.072, 3.554, 10.306], [-1.541, 6.204, 10.348], [-3.112, 3.57, 10.353], [-1.528, 0.866, 10.395], [1.566, 6.239, 10.482], [-0.008, 3.516, 10.501], [-6.032, 3.654, 12.139], [-3.536, 3.705, 12.212], [-1.577, 0.969, 12.294], [2.062, 6.729, 12.323], [-0.018, 2.842, 12.368], [2.804, 3.848, 12.764], [-1.137, 5.932, 12.803], [1.33, 6.133, 14.522], [0.44, 3.946, 14.606], [5.018, 5.112, 14.628], [-3.309, 5.446, 14.908], [-2.273, 2.587, 14.852], [-6.003, 3.691, 15.028], [0.091, 2.937, 16.808], [-3.706, 4.36, 16.915], [-0.985, 5.914, 16.752], [2.799, 4.602, 16.778], [1.272, 6.358, 18.791], [5.139, 5.034, 18.792], [-6.032, 3.881, 18.84], [-2.206, 2.535, 18.82], [0.503, 4.137, 18.84], [-3.339, 5.454, 18.935], [-4.516, 2.094, 20.875], [-0.65, 0.786, 20.891], [-1.056, 5.875, 20.922], [2.82, 4.552, 20.932], [-3.724, 4.32, 20.984], [0.111, 3.019, 20.876], [1.228, 6.372, 22.981], [5.16, 4.94, 22.908], [-6.014, 3.926, 22.996], [-2.211, 2.556, 23.041]]}, "structure_relaxed_in_r2scan": {"lattice_angstrom": [[6.152, 5.327, 0.0], [-7.689, 2.664, 0.0], [-3.437, -0.848, 39.275]], "species": ["Si", "Yb", "Yb", "Si", "Si", "Si", "Yb", "Yb", "Si", "Si", "Si", "Si", "Si", "Si", "Si", "Si", "Si", "Si", "Si", "Si", "C", "C", "C", "C", "C", "C", "C", "Si", "Si", "Si", "Si", "Si", "Si", "Si", "C", "C", "C", "C", "C", "C", "C", "Si", "Si", "Si", "Si", "Si", "Si", "Si", "C", "C", "C", "C", "C", "C", "C", "Si", "Si", "Si", "Si", "Si", "Si", "Si", "C", "C", "C", "C", "C", "C", "C", "Si", "Si", "Si", "Si", "Si", "Si", "Si", "C", "C", "C", "C", "C", "C", "C", "Si", "Si", "Si", "Si", "Si", "Si", "Si", "C", "C", "C", "C", "C", "C", "C", "Si", "Si", "Si", "Si", "Si", "Si", "Si", "C", "C", "C", "C", "C", "C", "C", "Si", "Si", "Si", "Si", "Si", "Si", "Si", "C", "C", "C", "C", "C", "C", "C", "Si", "Si", "Si", "Si", "Si", "Si", "Si", "C", "C", "C", "C", "C", "C", "C", "Si", "Si", "Si", "Si", "Si", "Yb", "Yb", "Si", "Si", "Si", "Si", "Yb", "Yb", "Si", "Si", "Yb", "Yb", "Si", "Si", "Yb", "Yb", "Si", "Si", "Si", "Si", "Yb", "Yb", "Si", "Si", "Si", "Si", "Yb", "Yb"], "cartesian_positions_angstrom": [[3.877, 4.753, -16.789], [-1.346, 7.98, -15.284], [2.285, 6.549, -15.081], [-4.927, 4.124, -15.037], [-0.298, 5.095, -15.079], [-1.23, 2.864, -14.896], [-2.818, 5.2, -13.478], [1.171, 3.12, -13.252], [-4.756, 2.846, -12.81], [-2.263, 2.207, -12.797], [-0.039, 6.128, -12.853], [3.594, 5.149, -12.748], [6.041, 5.357, -12.587], [-0.019, 5.369, -10.425], [-1.593, 2.642, -10.396], [3.105, 5.291, -10.391], [-4.649, 2.686, -10.367], [-3.086, 5.328, -10.476], [1.556, 2.645, -10.447], [-0.006, 0.008, -10.294], [-0.036, 3.563, -9.857], [1.545, 6.212, -9.811], [-3.101, 3.55, -9.772], [-1.545, 6.212, -9.743], [3.078, 3.54, -9.746], [-1.552, 0.896, -9.721], [-6.159, 3.558, -9.718], [-0.016, 3.557, -7.91], [1.533, 6.214, -7.886], [-3.089, 3.553, -7.874], [-1.547, 6.208, -7.864], [3.075, 3.547, -7.878], [-1.549, 0.894, -7.846], [-6.152, 3.557, -7.849], [1.526, 4.438, -7.271], [-1.547, 4.433, -7.252], [-0.006, 1.788, -7.252], [-3.09, 1.777, -7.244], [-0.003, 7.099, -7.246], [4.609, 4.441, -7.239], [-4.616, 4.442, -7.238], [-0.003, 1.783, -5.353], [1.53, 4.439, -5.363], [-4.614, 4.441, -5.348], [4.611, 4.44, -5.349], [-3.084, 1.776, -5.35], [-1.541, 4.436, -5.355], [-0.001, 7.1, -5.352], [-6.155, 3.552, -4.723], [3.07, 3.554, -4.723], [-3.078, 3.551, -4.719], [-1.54, 6.213, -4.722], [-1.54, 0.89, -4.723], [-0.003, 3.554, -4.721], [1.535, 6.212, -4.721], [-6.152, 3.552, -2.832], [3.076, 3.552, -2.832], [-3.076, 3.552, -2.832], [-1.538, 6.215, -2.832], [-1.538, 0.888, -2.832], [0.0, 3.552, -2.832], [1.538, 6.215, -2.832], [-4.614, 2.664, -2.209], [-3.076, 5.327, -2.209], [-1.538, 2.664, -2.209], [0.0, 5.327, -2.209], [0.0, 0.0, -2.209], [1.538, 2.664, -2.209], [3.076, 5.327, -2.209], [-4.614, 2.664, -0.315], [-3.076, 5.327, -0.315], [-1.538, 2.664, -0.315], [0.0, 5.327, -0.315], [0.0, 0.0, -0.315], [1.538, 2.664, -0.315], [3.076, 5.327, -0.315], [-6.152, 3.552, 0.315], [3.076, 3.552, 0.315], [-3.076, 3.552, 0.315], [-1.538, 6.215, 0.315], [-1.538, 0.888, 0.315], [0.0, 3.552, 0.315], [1.538, 6.215, 0.315], [-6.152, 3.552, 2.203], [3.076, 3.552, 2.203], [-3.076, 3.552, 2.203], [-1.538, 6.215, 2.203], [-1.538, 0.888, 2.203], [0.0, 3.552, 2.203], [1.538, 6.215, 2.203], [0.0, 1.776, 2.826], [1.538, 4.44, 2.826], [-4.614, 4.44, 2.826], [4.614, 4.44, 2.826], [-3.076, 1.776, 2.826], [-1.538, 4.44, 2.826], [0.0, 7.103, 2.826], [0.002, 1.789, 4.727], [1.539, 4.448, 4.726], [-4.609, 4.452, 4.726], [4.619, 4.45, 4.732], [-3.075, 1.785, 4.725], [-1.535, 4.451, 4.725], [0.001, 7.112, 4.726], [-6.147, 3.565, 5.352], [3.079, 3.566, 5.358], [-3.07, 3.561, 5.358], [-1.528, 6.223, 5.367], [-1.537, 0.905, 5.361], [-0.002, 3.566, 5.366], [1.537, 6.223, 5.357], [-6.156, 3.574, 7.241], [1.547, 6.227, 7.248], [-3.068, 3.582, 7.249], [-1.534, 0.914, 7.256], [0.005, 3.576, 7.263], [3.083, 3.575, 7.254], [-1.53, 6.226, 7.269], [-4.606, 2.678, 7.851], [-3.074, 5.346, 7.868], [-0.001, 0.022, 7.855], [1.532, 2.69, 7.862], [3.08, 5.363, 7.878], [-1.536, 2.695, 7.912], [0.029, 5.339, 7.927], [-4.605, 2.705, 9.722], [1.573, 2.71, 9.756], [-1.529, 7.97, 9.748], [3.084, 5.324, 9.782], [-3.073, 5.411, 9.788], [-1.559, 2.704, 9.822], [-0.011, 5.369, 9.861], [-6.151, 3.576, 10.281], [3.072, 3.589, 10.356], [-1.536, 6.247, 10.38], [-3.105, 3.626, 10.414], [-1.518, 0.893, 10.39], [1.577, 6.287, 10.503], [-0.001, 3.545, 10.534], [-6.074, 3.62, 12.124], [-3.633, 3.812, 12.27], [-1.57, 0.86, 12.276], [2.043, 6.765, 12.37], [-0.04, 2.808, 12.38], [2.654, 3.905, 12.7], [-0.991, 5.951, 12.7], [1.296, 6.113, 14.571], [0.354, 3.925, 14.492], [4.986, 4.859, 14.402], [-3.325, 5.176, 14.449], [-2.255, 2.367, 14.619], [-6.121, 3.54, 14.888], [-0.004, 2.72, 16.517], [-3.742, 4.091, 16.533], [-1.133, 5.647, 16.428], [2.76, 4.253, 16.422], [1.28, 6.333, 18.164], [5.139, 4.972, 18.202], [-6.002, 3.853, 18.487], [-2.22, 2.502, 18.505], [0.505, 4.084, 18.384], [-3.331, 5.365, 18.502], [-4.528, 2.031, 20.294], [-0.663, 0.668, 20.315], [-1.012, 5.8, 20.298], [2.777, 4.498, 20.321], [-3.724, 4.298, 20.606], [0.096, 2.924, 20.383], [1.18, 6.195, 22.309], [5.119, 4.71, 22.236], [-6.108, 3.725, 22.284], [-2.227, 2.346, 22.338]]}}, {"contact_face": "(11-21)", "contact_strains_percent": [6.7, 0.6], "area_angstrom2": 65.5, "formula": "C72Si96Yb15", "electron_barrier_eV": 2.08, "hole_barrier_eV": 1.06, "interface_energy_J_per_m2": 1.62, "rough_electron_barrier_at_the_opposite_face_eV": 1.19, "k_mesh": [4, 4, 1], "largest_force_eV_per_angstrom": 0.102, "relaxation_settled": true, "thickest_mixed_layer_angstrom": 0.0, "contact_atoms": 39, "contact_atoms_over_3.6_angstrom_from_the_semiconductors": 26, "structure_from_the_learned_potential": {"lattice_angstrom": [[6.152, 5.327, 0.0], [-6.152, 5.327, 0.0], [1.231, -0.419, 35.995]], "species": ["Yb", "Yb", "Yb", "Si", "Si", "Si", "Yb", "Si", "Si", "Yb", "Yb", "Si", "Si", "Si", "Si", "Si", "Si", "Si", "Si", "Si", "Si", "C", "C", "C", "C", "C", "C", "C", "C", "Si", "Si", "Si", "Si", "Si", "Si", "Si", "Si", "C", "C", "C", "C", "C", "C", "C", "C", "Si", "Si", "Si", "Si", "Si", "Si", "Si", "Si", "C", "C", "C", "C", "C", "C", "C", "C", "Si", "Si", "Si", "Si", "Si", "Si", "Si", "Si", "C", "C", "C", "C", "C", "C", "C", "C", "Si", "Si", "Si", "Si", "Si", "Si", "Si", "Si", "C", "C", "C", "C", "C", "C", "C", "C", "Si", "Si", "Si", "Si", "Si", "Si", "Si", "Si", "C", "C", "C", "C", "C", "C", "C", "C", "Si", "Si", "Si", "Si", "Si", "Si", "Si", "Si", "C", "C", "C", "C", "C", "C", "C", "C", "Si", "Si", "Si", "Si", "Si", "Si", "Si", "Si", "C", "C", "C", "C", "C", "C", "C", "C", "Si", "Si", "Si", "Si", "Si", "Si", "Si", "Si", "C", "C", "C", "C", "C", "C", "C", "C", "Si", "Si", "Yb", "Yb", "Si", "Yb", "Si", "Si", "Si", "Yb", "Yb", "Yb", "Si", "Si", "Si", "Si", "Si", "Si", "Yb", "Yb", "Yb", "Si", "Si", "Si", "Si", "Si"], "cartesian_positions_angstrom": [[4.101, 4.178, -15.507], [-4.09, 4.176, -15.539], [0.0, 4.161, -15.449], [2.033, 1.965, -15.009], [-2.025, 1.96, -15.008], [-0.0, 7.28, -15.081], [0.009, 0.808, -13.134], [-1.832, 3.217, -12.907], [1.843, 3.215, -12.911], [-1.922, 6.292, -12.915], [1.925, 6.291, -12.91], [-4.046, 4.069, -12.42], [4.055, 4.079, -12.411], [0.001, 5.324, -10.56], [1.546, 2.67, -10.418], [-1.543, 2.669, -10.418], [1.569, 8.092, -10.373], [-1.565, 8.091, -10.373], [-3.163, 5.252, -10.352], [3.166, 5.252, -10.35], [-0.0, 10.639, -10.361], [-1.571, 6.227, -9.927], [1.571, 6.227, -9.927], [0.001, 3.57, -9.825], [-4.626, 6.228, -9.742], [4.627, 6.229, -9.739], [0.002, 8.877, -9.72], [3.043, 3.531, -9.663], [-3.04, 3.531, -9.663], [-1.547, 6.217, -7.934], [1.548, 6.218, -7.933], [0.001, 3.562, -7.906], [-4.617, 6.223, -7.854], [4.617, 6.224, -7.852], [0.001, 8.882, -7.846], [3.065, 3.546, -7.814], [-3.064, 3.546, -7.814], [-0.0, 7.087, -7.301], [-1.525, 4.456, -7.269], [1.526, 4.457, -7.269], [0.0, 1.793, -7.252], [3.068, 7.092, -7.245], [-3.068, 7.092, -7.246], [4.614, 4.444, -7.241], [-4.614, 4.445, -7.241], [0.0, 1.786, -5.35], [1.532, 4.449, -5.358], [-4.615, 4.443, -5.344], [-3.07, 7.097, -5.347], [4.616, 4.443, -5.344], [3.071, 7.097, -5.346], [-1.531, 4.449, -5.358], [0.0, 7.096, -5.37], [-4.615, 6.218, -4.722], [3.073, 3.553, -4.73], [-3.072, 3.553, -4.73], [-1.533, 6.217, -4.724], [0.0, 8.872, -4.729], [4.616, 6.218, -4.722], [0.001, 3.559, -4.726], [1.534, 6.217, -4.724], [-4.614, 6.215, -2.832], [3.076, 3.552, -2.832], [-3.076, 3.552, -2.832], [-1.538, 6.215, -2.832], [0.0, 8.879, -2.832], [4.614, 6.215, -2.832], [0.0, 3.552, -2.832], [1.538, 6.215, -2.832], [-3.076, 5.327, -2.209], [-1.538, 7.991, -2.209], [-1.538, 2.664, -2.209], [0.0, 5.327, -2.209], [1.538, 7.991, -2.209], [0.0, 0.0, -2.209], [1.538, 2.664, -2.209], [3.076, 5.327, -2.209], [-3.076, 5.327, -0.315], [-1.538, 7.991, -0.315], [-1.538, 2.664, -0.315], [0.0, 5.327, -0.315], [1.538, 7.991, -0.315], [0.0, 0.0, -0.315], [1.538, 2.664, -0.315], [3.076, 5.327, -0.315], [-4.614, 6.215, 0.315], [3.076, 3.552, 0.315], [-3.076, 3.552, 0.315], [-1.538, 6.215, 0.315], [0.0, 8.879, 0.315], [4.614, 6.215, 0.315], [0.0, 3.552, 0.315], [1.538, 6.215, 0.315], [-4.614, 6.215, 2.203], [3.076, 3.552, 2.203], [-3.076, 3.552, 2.203], [-1.538, 6.215, 2.203], [0.0, 8.879, 2.203], [4.614, 6.215, 2.203], [0.0, 3.552, 2.203], [1.538, 6.215, 2.203], [0.0, 1.776, 2.826], [1.538, 4.44, 2.826], [-4.614, 4.44, 2.826], [-3.076, 7.103, 2.826], [4.614, 4.44, 2.826], [3.076, 7.103, 2.826], [-1.538, 4.44, 2.826], [0.0, 7.103, 2.826], [-0.006, 1.78, 4.727], [1.537, 4.438, 4.732], [-4.614, 4.436, 4.726], [-3.075, 7.108, 4.726], [4.614, 4.438, 4.728], [3.073, 7.1, 4.727], [-1.536, 4.437, 4.725], [0.007, 7.101, 4.727], [-4.618, 6.216, 5.337], [3.076, 3.556, 5.362], [-3.073, 3.546, 5.351], [-1.534, 6.216, 5.34], [-0.001, 8.876, 5.356], [4.609, 6.213, 5.354], [-0.003, 3.554, 5.364], [1.541, 6.208, 5.364], [-1.531, 6.212, 7.228], [-4.624, 6.222, 7.224], [4.606, 6.211, 7.252], [-0.004, 8.868, 7.259], [-3.07, 3.534, 7.25], [1.545, 6.21, 7.272], [3.073, 3.558, 7.268], [0.001, 3.554, 7.273], [-3.077, 5.333, 7.804], [1.541, 7.983, 7.852], [1.542, 2.657, 7.85], [-0.01, 0.002, 7.851], [-1.551, 7.968, 7.859], [-1.53, 2.642, 7.875], [-0.005, 5.343, 7.888], [3.086, 5.335, 7.92], [-3.094, 5.306, 9.678], [1.511, 7.983, 9.772], [-0.012, 10.611, 9.751], [-1.596, 8.004, 9.766], [1.545, 2.674, 9.764], [-1.474, 2.696, 9.805], [0.013, 5.335, 9.828], [3.07, 5.32, 9.882], [-3.049, 3.574, 10.254], [-0.024, 8.859, 10.293], [-4.622, 6.188, 10.315], [0.031, 3.565, 10.353], [3.065, 3.542, 10.418], [1.538, 6.239, 10.499], [-1.596, 6.177, 10.47], [4.656, 6.226, 10.543], [-4.622, 5.936, 12.177], [-2.16, 5.309, 12.176], [1.386, 4.198, 12.345], [2.953, 7.721, 12.375], [5.217, 5.719, 12.429], [-0.778, 8.004, 12.507], [-3.292, 7.074, 13.831], [-0.898, 1.897, 14.343], [1.211, 6.921, 14.652], [-5.0, 4.786, 15.056], [-1.078, 4.915, 15.03], [3.466, 4.758, 15.103], [1.15, 2.572, 15.29], [-2.87, 2.462, 15.508], [-0.816, 7.807, 15.606], [1.216, 3.932, 17.212], [-2.967, 3.959, 17.341], [-0.687, 9.304, 17.45], [-2.917, 6.945, 17.723], [-0.793, 1.623, 17.743], [1.244, 6.974, 17.792], [3.278, 4.616, 18.16], [-0.822, 4.631, 18.14], [-4.913, 6.017, 19.92], [3.298, 6.028, 20.022], [-0.842, 6.034, 20.009]]}, "structure_relaxed_in_r2scan": {"lattice_angstrom": [[6.152, 5.327, 0.0], [-6.152, 5.327, 0.0], [0.832, -0.252, 35.23]], "species": ["Yb", "Yb", "Yb", "Si", "Si", "Si", "Yb", "Si", "Si", "Yb", "Yb", "Si", "Si", "Si", "Si", "Si", "Si", "Si", "Si", "Si", "Si", "C", "C", "C", "C", "C", "C", "C", "C", "Si", "Si", "Si", "Si", "Si", "Si", "Si", "Si", "C", "C", "C", "C", "C", "C", "C", "C", "Si", "Si", "Si", "Si", "Si", "Si", "Si", "Si", "C", "C", "C", "C", "C", "C", "C", "C", "Si", "Si", "Si", "Si", "Si", "Si", "Si", "Si", "C", "C", "C", "C", "C", "C", "C", "C", "Si", "Si", "Si", "Si", "Si", "Si", "Si", "Si", "C", "C", "C", "C", "C", "C", "C", "C", "Si", "Si", "Si", "Si", "Si", "Si", "Si", "Si", "C", "C", "C", "C", "C", "C", "C", "C", "Si", "Si", "Si", "Si", "Si", "Si", "Si", "Si", "C", "C", "C", "C", "C", "C", "C", "C", "Si", "Si", "Si", "Si", "Si", "Si", "Si", "Si", "C", "C", "C", "C", "C", "C", "C", "C", "Si", "Si", "Si", "Si", "Si", "Si", "Si", "Si", "C", "C", "C", "C", "C", "C", "C", "C", "Si", "Si", "Yb", "Yb", "Si", "Yb", "Si", "Si", "Si", "Yb", "Yb", "Yb", "Si", "Si", "Si", "Si", "Si", "Si", "Yb", "Yb", "Yb", "Si", "Si", "Si", "Si", "Si"], "cartesian_positions_angstrom": [[4.005, 4.116, -15.289], [-4.031, 4.12, -15.298], [-0.01, 4.088, -15.186], [2.027, 1.85, -14.855], [-2.044, 1.846, -14.847], [-0.011, 7.325, -14.701], [-0.004, 0.823, -13.064], [-1.898, 3.239, -12.887], [1.89, 3.237, -12.888], [-1.955, 6.295, -12.752], [1.942, 6.296, -12.745], [-4.129, 4.107, -12.412], [4.119, 4.108, -12.41], [-0.004, 5.336, -10.603], [1.548, 2.657, -10.415], [-1.554, 2.657, -10.416], [1.55, 8.081, -10.375], [-1.556, 8.08, -10.376], [-3.172, 5.247, -10.351], [3.166, 5.248, -10.349], [-0.003, 10.621, -10.381], [-1.577, 6.222, -9.918], [1.571, 6.222, -9.917], [-0.003, 3.565, -9.845], [-4.631, 6.221, -9.736], [4.625, 6.221, -9.735], [-0.003, 8.87, -9.704], [3.044, 3.523, -9.664], [-3.049, 3.523, -9.664], [-1.553, 6.215, -7.934], [1.549, 6.215, -7.933], [-0.002, 3.562, -7.919], [-4.621, 6.223, -7.852], [4.617, 6.223, -7.852], [-0.002, 8.879, -7.845], [3.063, 3.541, -7.818], [-3.067, 3.541, -7.818], [-0.002, 7.085, -7.295], [-1.528, 4.452, -7.268], [1.524, 4.452, -7.268], [-0.002, 1.794, -7.248], [3.068, 7.091, -7.238], [-3.072, 7.091, -7.238], [4.61, 4.442, -7.234], [-4.614, 4.442, -7.234], [-0.001, 1.785, -5.351], [1.529, 4.447, -5.36], [-4.616, 4.442, -5.344], [-3.072, 7.096, -5.347], [4.614, 4.442, -5.344], [3.07, 7.096, -5.347], [-1.531, 4.447, -5.36], [-0.001, 7.092, -5.37], [-4.616, 6.218, -4.721], [3.07, 3.552, -4.73], [-3.072, 3.552, -4.73], [-1.535, 6.215, -4.724], [-0.001, 8.871, -4.73], [4.614, 6.218, -4.721], [-0.001, 3.556, -4.726], [1.533, 6.215, -4.724], [-4.614, 6.215, -2.832], [3.076, 3.552, -2.832], [-3.076, 3.552, -2.832], [-1.538, 6.215, -2.832], [0.0, 8.879, -2.832], [4.614, 6.215, -2.832], [0.0, 3.552, -2.832], [1.538, 6.215, -2.832], [-3.076, 5.327, -2.209], [-1.538, 7.991, -2.209], [-1.538, 2.664, -2.209], [0.0, 5.327, -2.209], [1.538, 7.991, -2.209], [0.0, 0.0, -2.209], [1.538, 2.664, -2.209], [3.076, 5.327, -2.209], [-3.076, 5.327, -0.315], [-1.538, 7.991, -0.315], [-1.538, 2.664, -0.315], [0.0, 5.327, -0.315], [1.538, 7.991, -0.315], [0.0, 0.0, -0.315], [1.538, 2.664, -0.315], [3.076, 5.327, -0.315], [-4.614, 6.215, 0.315], [3.076, 3.552, 0.315], [-3.076, 3.552, 0.315], [-1.538, 6.215, 0.315], [0.0, 8.879, 0.315], [4.614, 6.215, 0.315], [0.0, 3.552, 0.315], [1.538, 6.215, 0.315], [-4.614, 6.215, 2.203], [3.076, 3.552, 2.203], [-3.076, 3.552, 2.203], [-1.538, 6.215, 2.203], [0.0, 8.879, 2.203], [4.614, 6.215, 2.203], [0.0, 3.552, 2.203], [1.538, 6.215, 2.203], [0.0, 1.776, 2.826], [1.538, 4.44, 2.826], [-4.614, 4.44, 2.826], [-3.076, 7.103, 2.826], [4.614, 4.44, 2.826], [3.076, 7.103, 2.826], [-1.538, 4.44, 2.826], [0.0, 7.103, 2.826], [0.011, 1.772, 4.724], [1.552, 4.437, 4.728], [-4.595, 4.434, 4.725], [-3.063, 7.103, 4.723], [4.631, 4.436, 4.729], [3.096, 7.095, 4.724], [-1.518, 4.432, 4.722], [0.022, 7.101, 4.725], [-4.603, 6.211, 5.342], [3.093, 3.551, 5.354], [-3.05, 3.54, 5.349], [-1.517, 6.211, 5.331], [0.023, 8.876, 5.362], [4.634, 6.208, 5.362], [0.018, 3.545, 5.361], [1.563, 6.212, 5.357], [-1.495, 6.204, 7.208], [-4.599, 6.211, 7.228], [4.65, 6.204, 7.266], [0.04, 8.879, 7.262], [-3.026, 3.528, 7.241], [1.588, 6.208, 7.254], [3.104, 3.546, 7.25], [0.038, 3.539, 7.266], [-3.047, 5.323, 7.79], [1.592, 7.988, 7.869], [1.582, 2.643, 7.865], [0.032, -0.002, 7.905], [-1.507, 7.966, 7.834], [-1.494, 2.639, 7.897], [0.043, 5.332, 7.847], [3.122, 5.317, 7.897], [-3.056, 5.34, 9.634], [1.532, 7.982, 9.764], [0.032, 10.598, 9.844], [-1.53, 7.986, 9.705], [1.602, 2.643, 9.783], [-1.415, 2.672, 9.826], [0.072, 5.338, 9.748], [3.123, 5.303, 9.832], [-2.933, 3.634, 10.37], [0.016, 8.823, 10.38], [-4.56, 6.185, 10.406], [0.095, 3.571, 10.353], [3.129, 3.518, 10.434], [1.598, 6.221, 10.452], [-1.524, 6.156, 10.37], [4.666, 6.209, 10.542], [-4.235, 5.818, 12.266], [-1.985, 4.955, 11.872], [1.397, 4.299, 12.174], [2.628, 7.718, 12.287], [4.714, 5.656, 12.456], [-1.229, 8.002, 12.344], [-3.405, 7.182, 14.132], [-1.269, 1.88, 14.235], [0.777, 6.994, 14.325], [-5.427, 4.895, 14.732], [-1.364, 4.877, 14.806], [3.057, 4.899, 14.924], [0.782, 2.82, 14.998], [-3.315, 2.571, 15.245], [-1.256, 7.853, 15.268], [0.816, 3.975, 17.028], [-3.467, 4.079, 17.024], [-1.031, 9.4, 17.052], [-3.276, 7.082, 17.331], [-1.272, 1.757, 17.344], [0.82, 7.012, 17.4], [2.932, 4.729, 17.765], [-1.287, 4.739, 17.73], [-5.336, 6.01, 19.279], [2.83, 6.189, 19.561], [-1.184, 6.186, 19.547]]}}], "notes_on_the_results": {"notes": ["in cell 2 part of the thin contact has sheared or left its crystal's sites, and the interface energy includes what that gained", "the search could add or remove atoms at the chemical potentials given, as if from a reservoir, and the interface energy includes what that gained; had the two crystals been their only source, with pure elements left over, the same cells would give 1.82 J/m², or less if those elements reacted in turn", "the learned potential has this contact's own cell up to 6% from r²SCAN's, so its choice of cells is less sure"]}, "run_times": ["structure search with the learned potential PET-MAD, 2 runs (172 to 183 atoms): 857 to 1,093 s each on 16 vCPUs (AMD EPYC).", "r²SCAN relaxation in our DFT code, 2 runs (172 to 183 atoms): 1,378 to 3,490 s each on 16 vCPUs (AMD EPYC).", "r²SCAN single point in our DFT code, 2 runs (172 to 183 atoms): 1,972 to 2,319 s each on 16 vCPUs (AMD EPYC, Intel Xeon).", "r²SCAN relaxation of the bulk contact, strained and unstrained, in our DFT code, 2 runs (8 atoms): 450 to 578 s each on 4 vCPUs (Intel Xeon)."]}